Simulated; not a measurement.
{"formula": "ZrNb2Ru", "space_group": "Immm", "property": "optical response and colour of a metal", "method": {"name": "r²SCAN", "program": "dft", "known_error": "In our tests on 21 metals, its reflectance near 633 nm missed the measured one by 4 percentage points in the median, but by 19 to 28 in copper, TiN and AuAl₂, and in an earlier test by 38 in VN."}, "notes": ["The spectrum is that of independent particles, without local fields or spin–orbit coupling. The free electrons' damping isn't calculated, but taken as 0.1 eV. The transitions between bands are smeared by 0.1 eV, and their lifetimes, which would smooth peaks and dips, are left out.", "A reflectance is a flat surface's at normal incidence, and the colour is that of its mirror reflection in daylight. They and ε are means over polarisations. The film is free-standing and has that mean ε, and the sunlight is AM1.5G. The sphere is far smaller than the wavelength, and a value for a range is a mean over photon energy.", "The lowest plasmon is taken as the first energy at which ε₁ rises through zero with an ε₂ under 2, or under 5 if that zero is sharp. The strongest peak of energy loss can lie far higher. Over 8 eV ε₁ often grazes zero, so the plasmon can be many eV wide, and another zero could have counted. Its energy hasn't been tested against measurement."], "values": {"unscreened_plasma_energy_of_free_electrons_eV": 5.67, "least_unscreened_plasma_energy_over_polarisations_eV": 4.6, "polarisation_of_plasmon_and_onset": "along b", "lowest_plasmon_eV": 10.67, "interband_onset_eV": null, "reflectance_percent": {"450 nm": 59, "550 nm": 61, "633 nm": 62, "650 nm": 63}, "permittivity_at_633_nm": {"ε1": -0.42, "ε2": 34}, "interband_ε2": {"0.5 eV": 32, "0.75 eV": 24, "1 eV": 34, "1.25 eV": 41, "1.5 eV": 42, "2 eV": 33, "3 eV": 23, "5 eV": 15}, "plasmonic_quality_−ε1/ε2_at_633_nm": 0.01, "colour_CIELAB": {"L*": 83, "a*": 0, "b*": 2, "C*": 2}, "sunlight_absorbed_by_an_opaque_piece_percent": 37, "daylight_through_a_10_nm_film_percent": 13, "width_of_hyperbolic_range_eV": 0.0, "absorption_of_a_small_sphere_in_water_um2_per_um3": {"400 to 700 nm": 9.5, "700 to 1350 nm": 3.3}, "mean_interband_ε2_from_800_to_2500_nm": 34}, "structure": {"cell": {"a": 3.257, "b": 4.51, "c": 9.679}, "sites": [["Zr", "2a", 0, 0, 0], ["Nb", "4j", 0.5, 0, 0.2612], ["Ru", "2c", 0.5, 0.5, 0]], "relaxed_in": "r²SCAN", "starting_structure": "a calculated one from the Alexandria database"}, "ground_state": {"method": "r²SCAN", "program": "dft", "energy_above_hull_meV_per_atom": 56, "magnetic_order": "none"}, "notes_on_the_results": {"notes": ["The free electrons' plasma energy is 5.67 eV (6.0 along a, 6.3 along b and 4.6 along c). The plasmon is given for light polarised along b, where the crystal conducts best. That polarisation's ε₁ first rises through zero at 0.86 eV, but with an ε₂ of 33 that is too damped to count as a plasmon. The lowest zero that is sharp, or has little loss, is the plasmon at 10.67 eV.", "Up to 8 eV, the mean ε₂ of the transitions between bands has a local peak of 42 at 1.4 eV. For light polarised along b, the ε₂ of the transitions between bands is already over 1 at 0.3 eV, the lowest energy that is looked at, so no onset is given. A clear window, in which it stays under 1 just above the plasmon, is looked for only where the plasmon lies under 5 eV.", "At 633 nm, by axis, ε is −6.9 + 38i along a, −2.2 + 35i along b and 7.8 + 31i along c. Depending on the polarisation, it reflects 66% along a, 63% along b and 58% along c, a contrast of 9 points by the unrounded values.", "The absorption of a small sphere of it in water has no strong, clear peak between 0.5 and 5 eV, but rises to 35 μm² per μm³ by 5 eV. The sphere's plasmon needs ε₁ near −3.5 and a small ε₂.", "From 1.48 eV to 2.53 eV, ε₁ is negative for one polarisation and positive for another, and that is the widest of several such stretches. But to count as hyperbolic it has to be larger in size than ε₂ in both, and no such range is 0.05 eV wide. Within that stretch it comes nearest at 2.12 eV, where ε is −6.5 + 33i along a, −4.1 + 31i along b and 7.8 + 32i along c."]}, "run_times": {"this_property": ["r²SCAN single point with independent-particle optics (4 atoms, 960 k-points, 480-point k-mesh for the optics, 70 bands, k·p interpolation between the k-points): 52 s on 4 vCPUs (AMD EPYC)."]}}